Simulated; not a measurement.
{"formula": "ScCo2Al", "space_group": "Fm-3m", "property": "magnetocrystalline anisotropy and orbital moments", "method": {"name": "r²SCAN with spin–orbit coupling, in the projected form, by second variation, summed by tetrahedra", "program": "dft", "known_error": "On 20 ferromagnetic metals in our tests, given their measured structures and orders, it had the measured easy direction for 16 and the anisotropy constant within a factor of two for 10, but another order can reverse its sign. r²SCAN has no unique form for spins that can tilt. On 60 random magnets with small cells, in the DFT code but with smearing, older PAW data and coarser k-meshes, the spin–orbit part in its multicollinear form, which we trust less, differed from the projected form's by a median of 21%, and had the other sign for 6. In the projected form, second variation came within 10% of self-consistent runs for 56 of the 58 of those that had both."}, "notes": ["The anisotropy is for 0 K, and includes the dipolar energy. We haven't tested the orbital moments against measurements.", "The remaining notes are on the crystal's structure and ground state.", "r²SCAN puts the magnetic metals Cr, Fe and Co too low in energy beside many of their compounds, so one that has been made can seem unstable, most of all where that element is among its competing phases.", "r²SCAN can give a metal moments that are too large, or that the real one lacks, and can choose the wrong order."], "caution": "The crystal's structure or ground state is in some doubt; see the notes after the results.", "structure": {"cell": {"a": 5.948}, "sites": [["Sc", "4a", 0, 0, 0], ["Co", "8c", 0.25, 0.25, 0.25], ["Al", "4b", 0.5, 0.5, 0.5]], "relaxed_in": "r²SCAN", "starting_structure": "a calculated one from the Open Quantum Materials Database"}, "values": {"anisotropy_constant_MJ_per_m3": -0.52, "anisotropy_energy_meV_per_magnetic_atom": -0.086, "easy_plane_at_right_angles_to": "c", "direction_is_clear_of_the_k_point_error": true, "orbital_moments_μB": {"spins along c": {"Co": 0.026}, "spins along a": {"Co": 0.032}}}, "ground_state": {"method": "r²SCAN", "program": "dft", "energy_above_hull_meV_per_atom": 4, "magnetic_order": "antiferromagnetic", "kind_of_order_is_decided_in_this_method": false}, "notes_on_the_results": {"notes": ["In the calculated order, spins are opposed in 1/3 of the Co–Co pairs at 2.97 Å and in 2/3 at 4.21 Å. The real crystal's pattern can be another.", "Spin–orbit coupling is added to the collinear state by second variation. In r²SCAN the spin moments within atomic spheres are Co ±0.83 μB.", "The spins lie in the plane at right angles to c. Along c they cost 0.086 meV per magnetic atom more, so K = −0.52 MJ/m³, to within about 0.04 from the k-points and how they are summed. The order has less symmetry than the crystal, and this is for the domain whose spins are reversed by the shortest step along [011] and kept by that along [110].", "In meV per magnetic atom, the energy along a less that along c is made of −0.076 from spin–orbit coupling in second variation with smearing, −0.005 from removing the smearing and −0.005 from the dipolar fields between the atoms (without a sample's shape). Half the change in each element's spin–orbit energy is Sc +0.014, Co −0.090, Al +0.002. That splits what two elements cause together equally between them, and would add up to the first part if second order were exact.", "Orbital moments are means over a site's atoms, projected on orthogonalised (Löwdin) atomic orbitals, in second variation, and positive where parallel to the atom's spin.", "The dipolar part is summed over the spin density of the run without spin–orbit coupling. It leaves out each atom's field on itself, taking an atom to be all the points that lie nearest to it. With touching spheres as the atoms, it would be −0.004 meV per magnetic atom, in place of −0.005.", "In its projected form, r²SCAN sees the spin density only along the direction that is being tested, so a tilt of the spins away from that direction has no exchange field.", "The moments in this calculation differ from the ground state's by up to 0.18 μB, so it may be in another electronic state, with another anisotropy.", "The finest k-mesh has 4,536 points. The directions' energies are summed on it by tetrahedra, which have no smearing but converge more slowly with the k-mesh. The density, the spin and orbital moments and the elements' shares have a Gaussian smearing of 0.1 eV. The PAW data and the cutoff, of 561 eV, are the defaults of the DFT code.", "The remaining notes are on the crystal's structure and ground state.", "The magnetic order is undecided, since the lowest states are too close to rank with confidence.", "In its magnetic order, a distortion strains the crystal by up to 0.6%, which is averaged out in the structure that is given."]}, "run_times": {"this_property": ["r²SCAN single point (8 atoms, 567 k-points, spin-polarised): 33 s on 4 vCPUs (Intel Xeon).", "NumPy and SciPy, dipolar sum over the spin density: 3 s on 4 vCPUs (Intel Xeon).", "r²SCAN single point with force-theorem magnetic anisotropy, continued from the converged state (8 atoms, 567 k-points, 4,536-point k-mesh for the non-self-consistent bands, spin-polarised): 3.7 min on 4 vCPUs (Intel Xeon).", "Together these used 17 vCPU-minutes."]}}